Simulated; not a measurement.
{"formula": "Ag2TeS", "space_group": "Cmc2_1", "property": "lattice thermal conductivity", "of": {"temperature_K": 600}, "method": {"name": "the phonons' Boltzmann equation with three-phonon, four-phonon and isotope scattering but none by electrons, and wave-like tunnelling between branches, on forces from r²SCAN+rVV10", "program": "The DFT code, phono3py 4.13 and FourPhonon 1.3, with our own scripts for the force constants", "known_error": "In our tests near 300 K, some in PBEsol, crystals that were too anharmonic for this method or had imaginary modes came out at 0.3 to 4 times the measured value."}, "notes": ["Te and S are ordered here on sites with like surroundings, over which a real sample may mix them at random. The conductivity is the ordered model's. Scattering by disorder is left out, so the disordered alloy's may be several times lower, above all where it mixes unlike masses.", "An element's sites are numbered in the order in which the structure lists them.", "The supercells' electrons are smeared by 0.2 eV, which weakens any anomaly that comes from the Fermi surface.", "Wavevectors q are in the reciprocal axes of the conventional cell.", "The values leave out spin–orbit coupling.", "The remaining notes are on the crystal's structure and ground state.", "r²SCAN+rVV10 puts Cu's and Ag's filled d levels too high, so such a compound's gap is typically 0.6 to 1.1 eV too narrow, and can close."], "caution": "Some of these results are doubtful; see the notes after them.", "structure": {"cell": {"a": 4.52, "b": 10.403, "c": 8.247}, "sites": [["Ag", "4a", 0, 0.1122, 0], ["Ag", "4a", 0, 0.2784, 0.3127], ["Te", "4a", 0, 0.4803, 0.0885], ["S", "4a", 0, 0.3271, 0.8487]], "relaxed_in": "r²SCAN+rVV10", "starting_structure": "a calculated one from the Alexandria database"}, "values": {"conductivity_W_per_m_K": null}, "ground_state": {"method": "r²SCAN+rVV10", "program": "dft", "energy_above_hull_meV_per_atom": 70, "magnetic_order": "none"}, "notes_on_the_results": {"notes": ["The conductivity isn't settled, since in displacements as large as thermal motion's at 600 K the cubic forces are 40.1% of the harmonic ones, and we trust force constants of the lattice at rest only up to 30%. The fitted force constants give no imaginary phonon.", "Its phonons' widths are on average 31.8% of their frequencies, counting none as over 100%, where we trust this perturbation theory only up to 8%. Without four-phonon scattering, whose calculated rates are unsure once they are so high, the mean width would be 12.8%. The solution itself came to 0.35 W/(m K), as a mean over directions. That and the figures below may be far off, and count as no values. In our tests, crystals that were too anharmonic mostly came out at 0.4 to 0.9 times their measured conductivities, but CuI at 4 times. The force constants were fitted to the forces in 178 randomly displaced supercells, without the long-range forces of Born charges, which need a gap.", "By direction, the solution came to 0.39 W/(m K) along a, 0.34 along b and 0.34 along c.", "In r²SCAN+rVV10 the crystal has no gap, or one of under 0.1 eV. Heat that electrons carry, which is most of a good metal's, is left out, and so is their scattering of phonons. In our test, InAs, InSb and black phosphorus, whose calculated gaps are under 0.1 eV, came within 13% of their measured conductivities. Cu, TiC and θ-TaN came within 15% of the lattice's part in published calculations that have that scattering, but W was 4 times as high. Al was about 2 to 3.5 times as high as published even without it. TiN, HfN, TaC and NbC, which were checked for their high values, were 4 to 9 times as high as published lattice parts.", "The heat capacity is 1.69 MJ/(m³ K). In displacements as large as classical thermal motion's, the cubic forces are 40% of the harmonic ones. The strongest bonds set that figure, which says little of a loosely held atom. Over all the modes, most of which carry little heat, the phonons' widths are on average 31.8% of their frequencies, and would be 12.8% without four-phonon scattering. Four-phonon collisions make 37% of the scattering of those that carry the heat.", "Half of the heat is carried by phonons below 23 cm⁻¹, and nine tenths below 90, in a spectrum that reaches 282 and whose widest gap runs from 156 to 192. Half is carried by free paths of over 3.4 nm, in modes that hold 0.83% of the heat capacity. Half is carried by phonons that are faster than 1.4 km/s, and half by those that live longer than 2.1 ps. These medians follow whichever modes still carry the heat, so more scattering can raise them.", "By frequency, in steps of 20 cm⁻¹ from zero, the shares of the heat are 37, 43, 4, 3, 5, 2, 0 and 2%, with 5% above 160. By branch, counted from the lowest at each wavevector, the first 6 carry 29, 22, 22, 8, 0 and 0%, and the other 18 together 17%.", "These are the 8 modes with the largest shares of the heat on this mesh of 1,274 wavevectors, each with its number of equivalent wavevectors, its frequency, speed and lifetime, and their joint share: branch 3 at q = (0, 1/7, 0), ×2, 16 cm⁻¹, 3.4 km/s, 9.6 ps, 3.4%; branch 3 at q = (0, 0, 1/7), ×2, 16 cm⁻¹, 2.7 km/s, 7.8 ps, 2.4%; branch 3 at q = (1/13, 0, 0), ×2, 20 cm⁻¹, 3.4 km/s, 4.8 ps, 2.3%; branch 3 at q = (1/13, 0, 1/7), ×4, 24 cm⁻¹, 3.0 km/s, 3.8 ps, 2.3%; branch 3 at q = (1/13, 1/7, 0), ×4, 24 cm⁻¹, 3.2 km/s, 3.1 ps, 2.1%; branch 2 at q = (0, 1/7, 1/7), ×4, 9 cm⁻¹, 1.3 km/s, 17 ps, 2.0%; branch 2 at q = (1/13, 1/7, 1/7), ×8, 16 cm⁻¹, 1.7 km/s, 5.3 ps, 1.8%; branch 1 at q = (1/13, 1/7, 1/7), ×8, 10 cm⁻¹, 1.3 km/s, 8.0 ps, 1.8%. The modes nearest Γ also stand for the longer waves that the mesh misses, so their shares, and those of the lowest frequencies, depend on the mesh. The four-phonon rates are sampled at random, so the lifetime and share of a mode that is scattered mostly that way can be far off.", "It would be 36% higher without four-phonon scattering, the same with one isotope of each element, and the same by relaxation times, which treat every collision as resisting the flow. Tunnelling between modes gives 55% of it, or 0.19 W/(m K), which is left out of the shares of the heat above. Our own correction for the longest sound waves, which phono3py's mesh samples poorly, gives 5% of the conductivity. In grains of 100 nm, whose walls scatter every phonon, it is 0.34 W/(m K), or 97% as much. That includes 0.19 W/(m K) of tunnelling, which was calculated again with the walls' scattering added to the modes' widths. Of the heat in those grains, tunnelling aside, half is carried below 24 cm⁻¹ and nine tenths below 94, and the lowest three branches carry 72%. With tunnelling, the conductivity within such a grain is 0.38 W/(m K) along a, 0.33 along b and 0.32 along c. Tunnelling isn't calculated again for the mean values without four-phonon scattering and with one isotope of each element, but is held at 0.19 W/(m K).", "By the fitted force constants, the lowest optical mode at Γ is 21 cm⁻¹, moving the atoms mostly along a, with 67% of its kinetic energy on Ag (49% on Ag2 and 18% on Ag1), 19% on Te and 13% on S; and the lowest mode of the waves that double the cell, at q = (0, 0, 1/2), is 13 cm⁻¹, moving the atoms mostly along a, with 61% of its kinetic energy on Ag (37% on Ag2 and 24% on Ag1), 28% on Te and 11% on S. Under 40 cm⁻¹ the fit can be off by tens of cm⁻¹, and can hide a weak instability. A mode can be low because its atoms are heavy, so these shares needn't show which atom is held most loosely.", "At 600 K its phonons are strongly damped. Heat then also shifts their frequencies, which is left out, and can change the value by a third or more.", "A separate calculation of its harmonic spectrum, by frozen waves, found no imaginary mode at its own wavevectors."]}, "run_times": {"this_property": ["Drawing of randomly displaced supercells: 2 s on 4 vCPUs (AMD EPYC).", "r²SCAN+rVV10 single point, 182 runs: from 20 s (24 atoms, 3×3×3 k-mesh) to 8.9 min (40 atoms, 36 k-points) on 4 vCPUs, summing to 4.1 h.", "phono3py and FourPhonon, phonon Boltzmann transport with three-phonon scattering and randomly sampled four-phonon processes, after a fit of force constants to given forces (8 atoms, 1,274 three-phonon q-points): 3.5 min on 16 vCPUs (AMD EPYC).", "Together these used 17 vCPU-hours."]}}